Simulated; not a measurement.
{"step": "H2* → 2 H*", "covered_by": "H*, 12 in the cell, or 10.8 a nm²", "face": "CoSi₂(111)", "about": "Part of a network of reactions for the thermal atomic layer deposition of CoSi2 on itself. The slab was cut from the crystal at rev-vdW-DF2's lattice (a = 5.349 Å), and is 10.7 Å thick, with its lowest 50% of atoms held and Si outermost. In rev-vdW-DF2 it had the lowest surface energy of 18 endings of 9 low-index faces that aren't polar, each in its smallest cell, at chemical potentials midway between those of the film's equilibria with its two neighbouring solids. In rev-vdW-DF2's tests of this slab with Cl, CO and an adatom, a finer k-mesh than the energies' moved an energy of adsorption by up to 0.02 eV (1.6%), a wider cell (where the site was the same) by 0.01 eV (1.2%), and more held layers by 0.09 eV (7.5%), where the percentages are of those energies' mean size.", "method": "Plane-wave PAW DFT in our DFT code. rev-vdW-DF2 made the structures and vibrations, from starts that learned potentials proposed, and r²SCAN+rVV10, optB88-vdW and RPBE are single points on those structures. optB88-vdW is close kin to rev-vdW-DF2, so their agreement shows little. RPBE has no dispersion, so it binds large fragments too weakly, to the slab and to each other. A star marks what is adsorbed. Energies are electronic, with no zero-point energy unless they say so. PET-MAD ran with D3 dispersion. The slab is Co36Si72, with its lowest 54 atoms held, in a cell of 1.12 nm² by 27.5 Å, with a dipole correction. Its k-mesh is 2×2 shifted for structures and 3×3 shifted for energies, which are extrapolated from a Gaussian smearing of 0.2 eV. Each energy had a search for lower electronic states. rev-vdW-DF2's also tested for a magnet, and the other methods have spin only where it found one. In a bond or a structure the slab's atoms are marked (s) and the layer's (l), and z is from the slab's highest atom under the layer alone. Atoms count as bonded within 1.22 times the sum of their covalent radii plus 0.1 Å, and hollows of different stacking aren't told apart. Wavenumbers are with the slab held still, so by the reduced mass the stretch of a bond to one of its atoms is too low, by up to about half where that atom is much the lighter. The layer is held still too, so the stretch of a heavy atom's bond to one of its light atoms can be several times too low. The layer's copies are spectators, and whatever the equation names is added to them. Every structure has that same count, which stay whole on the slab but are arranged anew, and its energy is taken against the layer alone, as its own search arranged it, which needn't be the lowest way. What is added can squeeze the spectators into the rest of a small cell, which can cost more than on a wide face at this coverage. Only a metal atom that is added, bare or in a complex, may bond to spectators, and not if one of its ligands is their like. Any other bond to one counts as another species, and so as another step. Whether such a layer would form, or last at a process's temperature, isn't tested here. Each reactant and product is at its lowest found, in a cell of its own with the whole layer. But H2* was sought by landing the free molecule, so a lower form may lie behind a barrier. A path may pass through such a form, and the values still count from the given one.", "the_layer_alone_in_rev-vdW-DF2": {"copies_by_their_bonds": {"H to 1 Co and 1 Si": 9, "H to 1 Si": 3}}, "search": "The learned potential PET-MAD began 18 scans and 40 guesses with the bonds half made, tried tops in 96 further arrangements of the spectators, and refined the lowest. A further search put DFT's top on the clean face among the spectators. DFT tried only the lowest few paths, and a lower one may exist. Moves between sites, of the spectators too, are taken to be faster than the step.", "known_errors": ["Against 15 barriers of small molecules on Ru, Rh, Ir and NiAl, derived from measurements (three are those of functionals that match molecular beams, one of them RPBE), the mean absolute error was 0.41 eV (46% of the mean size) in rev-vdW-DF2, 0.50 (55%) in r²SCAN+rVV10, 0.35 (39%) in optB88-vdW and 0.16 (18%) in RPBE. On average rev-vdW-DF2 put the 7 from the gas 0.56 eV (77%) too low, the 5 splittings on the surface 0.29 eV (31%) too low and the 3 recombinations 0.28 eV (22%) too high. In rev-vdW-DF2, 29 differences between them of over 0.2 eV (0.87 on average) were 58% off, and 86% had the right sign. So rev-vdW-DF2 missed our pass mark (0.2 eV and 25%, with differences under 50% off and 85% right in sign). RPBE met it. Trends between faces are barely tested. No measured case had a halogen, a precursor or a large ligand, or was on Mo or a silicide.", "That check is of clean faces. Among spectators only two values were checked, water's binding among O on Ru and CO's barrier to burning among O on Rh (with 0.44 of a layer, against the measured 0.5), and the mean absolute error was 0.18 eV (20% of the mean size) in rev-vdW-DF2, 0.33 (37%) in r²SCAN+rVV10, 0.18 (21%) in optB88-vdW and 0.27 (30%) in RPBE. These are too few for a pass.", "A lower arrangement may exist. A fragment that is no step's reactant has seldom had such a start.", "Of 161 random states and tops on covered faces, a search twice as long from another seed found one lower by over 0.1 eV for 29 (18%), by 1.12 eV at most, and only a higher one for 25. It found one for 1 of the 2 that had none.", "In 14 random cases with no spin in the narrower cells, VASP's r²SCAN+rVV10 gave the saddles' heights over their two ends within 0.008 eV of this program's on average (1.0% of their mean size), and 0.04 eV at worst."], "outcome": "The top is a saddle that was converged on DFT's forces, with a negative curvature along its mode. DFT relaxations from its two sides gave the structures before and after it. Those could stop at 0.05 eV/Å, so either may be a shelf and no true minimum.", "top_above_the_reactants_eV": {"covered": {"rev-vdW-DF2": 0.94, "r²SCAN+rVV10": 0.8, "optB88-vdW": 1.03, "RPBE": 1.04, "range": "0.24 eV, 25% of their mean size (0.23 eV without RPBE)"}, "clean": {"rev-vdW-DF2": 0.56, "r²SCAN+rVV10": 0.4, "optB88-vdW": 0.62, "RPBE": 0.66}}, "top_above_the_free_molecule_eV": {"covered": {"rev-vdW-DF2": 0.87, "r²SCAN+rVV10": 0.75, "optB88-vdW": 0.95, "RPBE": 1.06, "range": "0.31 eV, 34% of their mean size (0.20 eV without RPBE)", "signs": "agree"}, "clean": {"rev-vdW-DF2": 0.51, "r²SCAN+rVV10": 0.36, "optB88-vdW": 0.55, "RPBE": 0.67}}, "top_above_the_products_eV": {"covered": {"rev-vdW-DF2": 1.44, "r²SCAN+rVV10": 1.42, "optB88-vdW": 1.58, "RPBE": 1.43, "range": "0.16 eV, 11% of their mean size (0.16 eV without RPBE)"}, "clean": {"rev-vdW-DF2": 1.22, "r²SCAN+rVV10": 1.37, "optB88-vdW": 1.17, "RPBE": 1.21}}, "reaction_energy_eV": {"covered": {"rev-vdW-DF2": -0.51, "r²SCAN+rVV10": -0.62, "optB88-vdW": -0.55, "RPBE": -0.38, "range": "0.24 eV, 47% of their mean size (0.11 eV without RPBE)", "signs": "agree"}, "clean": {"rev-vdW-DF2": -0.66, "r²SCAN+rVV10": -0.96, "optB88-vdW": -0.55, "RPBE": -0.55}}, "rise_of_the_top_from_the_clean_face_eV": {"rev-vdW-DF2": 0.36, "r²SCAN+rVV10": 0.39, "optB88-vdW": 0.4, "RPBE": 0.39, "range": "0.04 eV, 10% of their mean size (0.04 eV without RPBE)", "signs": "agree"}, "rates": {"about": "By transition-state theory, at kT/h over the highest in free energy of the top and the two sides, with no tunnelling, diffusion or count of equivalent paths. Where two fragments meet, a constant is per site, and is to be multiplied by both coverages. The adsorbate's atoms vibrate harmonically on a rigid slab, with imaginary modes and those under 50 cm⁻¹ raised to that, which understates the entropy of what is loosely bound. They leave out the layer's own vibrations and the entropy of its arrangements.", "°C": [200, 300, 400], "forward": {"rev-vdW-DF2_zero_point_change_to_the_top_eV": 0.01, "rev-vdW-DF2_prefactor_over_the_top_at_300_°C_per_s": "2.5e+10", "log10_rate_constant_per_s": {"rev-vdW-DF2": [0.5, 2.1, 3.2], "r²SCAN+rVV10": [1.9, 3.2, 4.2], "optB88-vdW": [-0.5, 1.3, 2.5], "RPBE": [-0.7, 1.1, 2.4], "range": [2.6, 2.1, 1.8], "range_without_RPBE": [2.4, 1.9, 1.7]}}, "backward": {"rev-vdW-DF2_zero_point_change_to_the_top_eV": -0.08, "rev-vdW-DF2_prefactor_over_the_top_at_300_°C_per_s": "9.8e+12", "log10_rate_constant_per_s": {"rev-vdW-DF2": [-1.6, 1.0, 2.8], "r²SCAN+rVV10": [-1.3, 1.2, 3.0], "optB88-vdW": [-3.0, -0.2, 1.8], "RPBE": [-1.4, 1.2, 3.0], "range": [1.7, 1.4, 1.2], "range_without_RPBE": [1.7, 1.4, 1.2]}}, "from_the_gas": {"about": "Of an ideal gas that is trapped at every collision, and then either leaves or takes this step, on 15 sites a nm². It assumes a free way to where the path begins, which may be a ready hole in the layer, so the real chance may be orders of magnitude lower.", "collisions_per_site_and_s_at_10_Pa": [57000.0, 52000.0, 48000.0], "log10_chance_per_collision_if_the_way_in_is_free": {"rev-vdW-DF2": [-11.3, -9.7, -8.5], "r²SCAN+rVV10": [-10.0, -8.6, -7.6], "optB88-vdW": [-12.1, -10.3, -9.1], "RPBE": [-13.3, -11.3, -9.9], "range": [3.3, 2.7, 2.3], "range_without_RPBE": [2.1, 1.7, 1.5]}}}, "in_rev-vdW-DF2": {"apart": {"H2*": "it lies clear of the slab", "H*": "H to 1 Si"}, "along_the_path": {"before": {"eV_against_the_top_on_the_structures_mesh": -0.92, "parting_H1–H2_Å": 0.75, "bonded": "it lies clear of the slab"}, "top": {"eV_against_the_top_on_the_structures_mesh": 0.0, "parting_H1–H2_Å": 0.99, "bonded": "H to 1 Si (×2)"}, "after": {"eV_against_the_top_on_the_structures_mesh": -0.93, "parting_H1–H2_Å": 2.44, "bonded": "H to 1 Si; H to 1 Co and 1 Si"}}, "at_the_top": {"bonds_to_the_slab_Å": {"H1–Si(s)": [1.69], "H2–Si(s)": [1.71]}, "own_bonds_Å": {"H1–H2": 0.99}, "bader_charge_e": -0.33, "bader_charges_e": {"H1": -0.31, "H2": -0.02}, "work_function_eV": {"the_layer_alone": 4.57, "with_it": 4.45}, "wavenumbers_cm-1": "1004i 388 666 871 1455 1709", "to_the_nearest_spectators_Å": ["H2–H(l) 1.66", "H1–H(l) 2.81", "H2–H(l) 2.86"], "structure_Å": "H1 0.00 0.00 1.49; H2 -0.01 -0.87 1.02; Si(s) 0.07 0.36 -0.16; H(l) 0.67 -2.36 0.72; H(l) -2.50 1.05 0.73; H(l) -1.91 -2.94 1.51"}}, "notes": ["On the clean face, the saddle's mode hardly changes the reacting H–H distance, so it's mainly another motion, such as a turn, a slide or an approach to the slab.", "The two faces' tops are bound in unlike ways, so their difference includes a change of path."], "run_times": ["a search for a fragment's layers with the learned potential PET-MAD (134 atoms): 1,707 s on 16 vCPUs (AMD EPYC).", "anneals by molecular dynamics, and relaxations with a learned potential, and not DFT (120 atoms): 94 s on one shared H100.", "relaxations with a learned potential, and not DFT (120 atoms): 1 s on one shared H100.", "rev-vdW-DF2 relaxation of a slab in our DFT code, 4 runs (120 atoms): 44 to 77 s each on 16 vCPUs (AMD EPYC).", "rev-vdW-DF2 single point on a slab in our DFT code, with a search for lower electronic states, 4 runs (120 to 122 atoms): 33 to 376 s each on 16 vCPUs (AMD EPYC).", "a search for a fragment's poses with the learned potential PET-MAD (110 atoms): 230 s on 16 vCPUs (AMD EPYC).", "a search for a step's saddles with the learned potential PET-MAD, 3 runs (110 to 122 atoms): 1,744 to 2,376 s each on 16 vCPUs (AMD EPYC, Intel Xeon).", "a search for a fragment's poses among spectators with the learned potential PET-MAD (122 atoms): 378 s on 16 vCPUs (Intel Xeon).", "rev-vdW-DF2 search for a saddle and its ends in our DFT code, with the learned potential PET-MAD choosing the steps, 3 runs (122 atoms): 785 to 1,559 s each on 16 vCPUs (AMD EPYC, Intel Xeon).", "r²SCAN+rVV10 single point on a slab in our DFT code, with a search for lower electronic states, 2 runs (120 to 122 atoms): 138 to 348 s each on 16 vCPUs (AMD EPYC, Intel Xeon).", "optB88-vdW single point on a slab in our DFT code, with a search for lower electronic states, 2 runs (120 to 122 atoms): 48 to 64 s each on 16 vCPUs (AMD EPYC).", "RPBE single point on a slab in our DFT code, with a search for lower electronic states, 2 runs (120 to 122 atoms): 36 to 49 s each on 16 vCPUs (AMD EPYC).", "rev-vdW-DF2 force constants of an adsorbate by finite differences in our DFT code (122 atoms): 298 s on 16 vCPUs (Intel Xeon)."]}